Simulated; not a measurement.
{"formula": "C16H12Cl4N2", "space_group": "P2_1/c", "property": "Bader charges", "method": {"name": "r²SCAN+rVV10, with Bader's analysis of the density", "program": "our DFT code", "known_error": "In our tests on over 100 crystals, our DFT code's and VASP's mean charges of an element differed by 0.01 e in the median, and by about 0.3 e at most, in perchlorates, where our DFT code's match a calculation with all the electrons."}, "notes": ["Sites are numbered by element in the order of the structure's list, and are given only where an element's atoms differ by 0.05 e or more.", "A Bader charge is not an oxidation state: in a salt it's usually smaller, and in an alloy it also counts how the atoms share the space.", "Our own script averages the atoms' charges, and gives any maximum of the density on a bond between two like atoms of a non-metal or metalloid to those atoms.", "The remaining notes are on the crystal's structure and ground state.", "In a crystal of molecules, the gap in r²SCAN+rVV10 was typically 35 to 45% narrower than by G₀W₀ in our tests."], "structure": {"cell": {"a": 13.637, "b": 3.852, "c": 14.727, "beta": 99.1}, "sites": [["C", "4e", 0.0788, 0.1627, 0.3621], ["C", "4e", 0.1002, 0.1897, 0.4648], ["C", "4e", 0.1931, 0.1443, 0.0076], ["C", "4e", 0.2054, 0.0429, 0.0999], ["C", "4e", 0.2707, 0.0832, 0.958], ["C", "4e", 0.2923, 0.6141, 0.6408], ["C", "4e", 0.3579, 0.5751, 0.4989], ["C", "4e", 0.3695, 0.6751, 0.5906], ["H", "4e", 0.0052, 0.055, 0.3405], ["H", "4e", 0.084, 0.0817, 0.8311], ["H", "4e", 0.134, -0.0018, 0.3367], ["H", "4e", 0.1456, 0.0855, 0.139], ["H", "4e", 0.2645, 0.1669, 0.8871], ["H", "4e", 0.4178, 0.6213, 0.4601], ["N", "4e", 0.0429, 0.0775, 0.5207], ["Cl", "4e", 0.3034, 0.7394, 0.7547], ["Cl", "4e", 0.4783, 0.8677, 0.6411]], "relaxed_in": "r²SCAN+rVV10", "starting_structure": "a measured one from the Crystallography Open Database"}, "values": {"mean_charges_e": {"C": 0.11, "H": 0.07, "N": -0.82, "Cl": -0.22}, "charges_of_unlike_sites_e": {"C1": -0.04, "C2": 0.7, "C3": 0.01, "C4": 0.04, "C5": -0.03, "C6": 0.08, "C7": 0.02, "C8": 0.1, "H1": 0.07, "H2": 0.03, "H3": 0.04, "H4": 0.1, "H5": 0.07, "H6": 0.09}, "mean_basin_volumes_Å3": {"C": 9.8, "H": 6.6, "N": 14.0, "Cl": 28.6}}, "ground_state": {"method": "r²SCAN+rVV10", "program": "our DFT code", "energy_above_hull_meV_per_atom": 313, "magnetic_order": "none"}, "notes_on_the_results": {"notes": ["The remaining notes are on the crystal's structure and ground state.", "Its volume ends 6% smaller than in the measured structure from which it began. The calculation leaves out thermal and zero-point expansion."]}, "run_times": {"this_property": ["Our DFT code, r²SCAN+rVV10 single point with Bader charges (68 atoms, 60 k-points): 47 s on 16 vCPUs (Intel Xeon)."]}}